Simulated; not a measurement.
{"formula": "Zr4InN2", "space_group": "Cmcm", "property": "Bader charges", "method": {"name": "r²SCAN, with Bader's analysis of the density", "program": "our DFT code", "known_error": "In our tests on over 100 crystals, our DFT code's and VASP's mean charges of an element differed by 0.01 e in the median, and by about 0.3 e at most, in perchlorates, where our DFT code's match a calculation with all the electrons."}, "notes": ["Sites are numbered by element in the order of the structure's list, and are given only where an element's atoms differ by 0.05 e or more.", "A Bader charge is not an oxidation state: in a salt it's usually smaller, and in an alloy it also counts how the atoms share the space.", "Our own script averages the atoms' charges, and gives any maximum of the density on a bond between two like atoms of a non-metal or metalloid to those atoms.", "Electrons between the atoms, as in an electride, count as an atom's unless the density has a maximum there."], "values": {"mean_charges_e": {"Zr": 1.38, "In": -1.59, "N": -1.96}, "charges_of_unlike_sites_e": {"Zr1": 1.68, "Zr2": 1.04, "Zr3": 1.4}, "mean_basin_volumes_Å3": {"Zr": 15.3, "In": 28.1, "N": 13.4}}, "structure": {"cell": {"a": 3.43, "b": 11.416, "c": 11.84}, "sites": [["Zr", "4a", 0, 0, 0], ["Zr", "4c", 0, 0.4101, 0.25], ["Zr", "8f", 0, 0.2562, 0.5996], ["In", "4c", 0, 0.1098, 0.25], ["N", "8f", 0, 0.3678, 0.0609]], "relaxed_in": "r²SCAN", "starting_structure": "a calculated one from the Alexandria database"}, "ground_state": {"method": "r²SCAN", "program": "our DFT code", "energy_above_hull_meV_per_atom": 87, "magnetic_order": "none"}, "run_times": {"this_property": ["Our DFT code, r²SCAN single point with Bader charges (14 atoms, 450 k-points): 18 s on 16 vCPUs (AMD EPYC)."]}}